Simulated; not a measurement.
{"formula": "PaOBr", "space_group": "P2/m", "property": "electric field gradients and quadrupole couplings", "method": {"name": "r²SCAN+rVV10", "program": "dft", "known_error": "In our tests on 74 crystals, none a known magnet or with a U, 83 quadrupole couplings lay typically 10% from the measured ones, but small ones can be far off, and in four salts with nearly degenerate d orbitals Fe's Mössbauer splittings were mostly 1.6 to 3 times too large."}, "notes": ["The gradients are for atoms at rest. Vzz is the tensor's principal value of largest size. A coupling is the size of eQVzz/h, for the isotope's tabulated quadrupole moment Q (Stone, IAEA, INDC(NDS)-0833, 2021). A site's number counts its element's sites in the structure's order.", "Spin–orbit coupling is left out, which can move the gradients at and beside Pa. In our tests it moved some heavy elements' by next to nothing, and Bi's in Bi₂Se₃ by over half.", "The gradients are those of the magnetic state, whose order, uneven filling of the orbitals or slight distortion can give a site a gradient or an asymmetry that the structure's symmetry forbids. Where it makes a site's atoms differ, the largest is given. An NQR line leaves out the hyperfine field of that order, which would split it.", "The remaining notes are on the crystal's structure and ground state.", "Few compounds of Pa have been made, so a missing competing phase is likelier than usual.", "A partly filled 5f shell has several states in r²SCAN, and a calculation can end in one that is up to 0.1 eV per atom above the lowest, with another gap and another ranking of the magnetic orders. An order of the 5f electrons can distort a crystal far more here than it really does: in our tests it strained a cubic one by 3.5%.", "r²SCAN puts the filled 5f levels of protactinium too high and the empty ones too low, so the real gap may be much wider than r²SCAN's, as it was by 1.5 to 2 eV in our tests of three dioxides.", "r²SCAN+rVV10 can choose the wrong magnetic order, or give one to a crystal that really has none."], "caution": "Some of these results are doubtful; see the notes after them.", "structure": {"cell": {"a": 6.799, "b": 3.928, "c": 10.237, "beta": 103.32}, "sites": [["Pa", "2m", 0.1194, 0, 0.3638], ["Pa", "2n", 0.3713, 0.5, 0.636], ["O", "2m", 0.2027, 0, 0.6076], ["O", "2n", 0.3071, 0.5, 0.3995], ["Br", "2m", 0.385, 0, 0.1578], ["Br", "2n", 0.1119, 0.5, 0.8462]], "relaxed_in": "r²SCAN+rVV10", "starting_structure": "a calculated one from the Alexandria database"}, "values": {"sites": {"Pa1": {"Vzz_1e21_V_per_m2": null}, "Pa2": {"Vzz_1e21_V_per_m2": null}, "O1": {"Vzz_1e21_V_per_m2": 1.7, "asymmetry": 0.05, "isotope": "17O", "quadrupole_coupling_size_MHz": 1.05, "highest_NQR_line_MHz": 0.315}, "O2": {"Vzz_1e21_V_per_m2": 0.65, "asymmetry": 0.21, "isotope": "17O", "quadrupole_coupling_size_MHz": 0.405, "highest_NQR_line_MHz": 0.12}, "Br1": {"Vzz_1e21_V_per_m2": 3.39, "asymmetry": 0.09, "Vzz_axis": "at 46° to its shortest bond (to Pa)", "isotope": "79Br", "quadrupole_coupling_size_MHz": 25.3, "highest_NQR_line_MHz": 12.7}, "Br2": {"Vzz_1e21_V_per_m2": 2.45, "asymmetry": 0.44, "Vzz_axis": "at 45° to its shortest bond (to Pa)", "isotope": "79Br", "quadrupole_coupling_size_MHz": 18.3, "highest_NQR_line_MHz": 9.42}}}, "ground_state": {"method": "r²SCAN+rVV10", "program": "dft", "energy_above_hull_meV_per_atom": 11, "magnetic_order": "antiferromagnetic"}, "notes_on_the_results": {"notes": ["In 10²¹ V/m², Vzz comes out as +25.6 (asymmetry 0.06) at Pa1 and +27.0 (asymmetry 0.02) at Pa2. That isn't given as a value, since the f shell may be partly filled, and this calculation can't be relied on for which of its orbitals are filled.", "By Löwdin's projections, Br1's p orbital along the axis of Vzz holds 1.74 electrons, and the two across it 1.76 each on average; Br2's p orbital along the axis of Vzz holds 1.74 electrons, and the two across it 1.76 each on average. These counts move charge from anions to cations, so they compare only between sites with like neighbours, and to about 0.03 electron. In our tests an imbalance of under 0.2 electron followed the gradient poorly.", "The remaining notes are on the crystal's structure and ground state.", "The crystal's relaxation moved far from the starting structure.", "The crystal's relaxation began in space group C2/m with 6 atoms in the primitive cell, and didn't keep that symmetry.", "Learned potentials relaxed some other structures of this formula and put them higher, and DFT didn't calculate them, so one may still be lower.", "The ground state's moments on protactinium are the spins alone, without the orbital moments that spin–orbit coupling brings. The real moments on protactinium, and their order, may be quite different, or they may vanish.", "Against the structure on which the magnetic orders were first compared, the lowest one's relaxation shifts atoms by up to 0.06 Å.", "The starting and relaxed structures are both distorted forms of one more symmetric crystal, but about different axes of it. The given structure, and any values by direction, are those of one domain of that distortion. A mixture of domains, or warmth, could average the distortion out."]}, "run_times": {"this_property": ["r²SCAN+rVV10 single point with electric field gradients (24 atoms, 90 k-points, spin-polarised): 3.4 min on 16 vCPUs (AMD EPYC).", "r²SCAN+rVV10 single point (24 atoms, 90 k-points, spin-polarised): 5.4 min on 16 vCPUs (Intel Xeon).", "Together these used 2.4 vCPU-hours."]}}